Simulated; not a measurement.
{"formula": "PtCu2Zn", "space_group": "Pmmn", "property": "Bader charges", "method": {"name": "r²SCAN, with Bader's analysis of the density", "program": "our DFT code", "known_error": "In our tests on over 100 crystals, our DFT code's and VASP's mean charges of an element differed by 0.01 e in the median, and by about 0.3 e at most, in perchlorates, where our DFT code's match a calculation with all the electrons."}, "notes": ["A Bader charge is not an oxidation state: in a salt it's usually smaller, and in an alloy it also counts how the atoms share the space.", "Our own script averages the atoms' charges, and gives any maximum of the density on a bond between two like atoms of a non-metal or metalloid to those atoms.", "Electrons between the atoms, as in an electride, count as an atom's unless the density has a maximum there.", "The values leave out spin–orbit coupling."], "caution": "The crystal's structure or ground state is in some doubt; see the notes after the results.", "values": {"mean_charges_e": {"Pt": -0.84, "Cu": 0.17, "Zn": 0.51}, "mean_basin_volumes_Å3": {"Pt": 18.6, "Cu": 11.2, "Zn": 10.8}}, "structure": {"origin_choice": 2, "cell": {"a": 4.279, "b": 5.214, "c": 4.636}, "sites": [["Pt", "2a", 0.25, 0.25, 0.1639], ["Cu", "4e", 0.25, 0.5008, 0.6574], ["Zn", "2b", 0.25, 0.75, 0.1672]], "relaxed_in": "r²SCAN", "starting_structure": "a calculated one from the Open Quantum Materials Database"}, "ground_state": {"method": "r²SCAN", "program": "our DFT code", "energy_above_hull_meV_per_atom": 54, "magnetic_order": "none"}, "notes_on_the_results": {"notes": ["The remaining notes are on the crystal's structure and ground state.", "The crystal lies 54 meV per atom above another structure of this formula, one built by analogy in space group P4/mmm."]}, "run_times": {"this_property": ["Our DFT code, r²SCAN single point with Bader charges (8 atoms, 864 k-points): 44 s on 4 vCPUs (Intel Xeon)."]}}